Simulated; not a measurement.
{"formula": "La2Cu4Ga3Sn", "space_group": "P-4m2", "property": "plasma frequency and Fermi velocity", "method": {"name": "r²SCAN", "program": "The DFT code and BoltzTraP2 26.3.1", "known_error": "In our tests on 28 metals, its plasma frequencies missed the measured ones by 13% in the median and were mostly too high, most of all in the magnets Fe and FeSn, at 1.7 and 2.6 times the measured."}, "notes": ["BoltzTraP2 interpolated the bands from 680 irreducible k-points. The sums over the Fermi surface are at 300 K, without spin–orbit coupling. The plasma frequency is Drude's, unscreened. All electrons are taken to have one mean free path λ, which isn't calculated. Correlations that make electrons heavier are left out."], "structure": {"cell": {"a": 4.306, "c": 10.277}, "sites": [["La", "2g", 0, 0.5, 0.2364], ["Cu", "1a", 0, 0, 0], ["Cu", "1b", 0.5, 0.5, 0], ["Cu", "2g", 0, 0.5, 0.6424], ["Ga", "1c", 0.5, 0.5, 0.5], ["Ga", "2g", 0, 0.5, 0.8808], ["Sn", "1d", 0, 0, 0.5]], "relaxed_in": "r²SCAN", "starting_structure": "a calculated one from the Alexandria database"}, "values": {"plasma_frequency_eV": 4.57, "rms_fermi_velocity_1e5_m_per_s": 5.65, "resistivity_times_mean_free_path_1e-16_ohm_m2": 14.0, "lowest_plasma_frequency_eV": 3.67, "highest_plasma_frequency_eV": 4.96, "resistivity_times_mean_free_path_along_best_axis_1e-16_ohm_m2": 11.9, "resistivity_times_mean_free_path_along_worst_axis_1e-16_ohm_m2": 22.1}, "ground_state": {"method": "r²SCAN", "program": "dft", "energy_above_hull_meV_per_atom": 33, "magnetic_order": "none"}, "notes_on_the_results": {"notes": ["The plasma frequency is 4.96 eV in the ab plane and 3.67 along c, with a root mean square of 4.57. On their own k-mesh, these sums have 0.48 states per eV and atom at the Fermi level.", "The resistivity times λ is 11.9 × 10⁻¹⁶ Ω m² in the ab plane and 22.1 along c, with a harmonic mean of 14.0."]}, "run_times": {"this_property": ["r²SCAN single point with band energies (10 atoms, 256 k-points, bands at 50 k-points): 28 s on 4 vCPUs (AMD EPYC).", "r²SCAN single point with band energies, 6 runs (10 atoms, 256 k-points): from 14 s (bands at 126 k-points) to 45 s (bands at 320 k-points) on 16 vCPUs (AMD EPYC), summing to 3.0 min.", "BoltzTraP2, band interpolation and Boltzmann transport, 4 runs (10 atoms, 6 bands): from 4 s (50 irreducible k-points) to 7 s (680 irreducible k-points) on 4 vCPUs (AMD EPYC), summing to 20 s.", "Together these used 50 vCPU-minutes."]}}